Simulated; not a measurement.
{"material": "amorphous Zr₅₅Hf₄₅ oxide", "family": "amorphous high-κ oxides", "design": {"base": "Hf", "second": "Zr", "second_percent": 55, "third": null, "third_percent": 0, "fourth": null, "fourth_percent": 0, "nitrogen": 0}, "nominal_atomic_percent": {"Hf": 15.0, "O": 66.67, "Zr": 18.33}, "method": "One cell of this glass, which learned potentials quenched from the melt and DFT then relaxed. One cell's values scatter about the glass's. Springs kept the hot anions from pairing. So fast a quench leaves more disorder than a real glass has, and the composition may really crystallise or unmix. VASP then calculated the cells in r²SCAN+rVV10 at one k-point, without spin. A cell counts as relaxed if no force is over 0.15 eV/Å. A learned potential proposes how the ions follow a strain or a field, and directions in which it slides are pinned. That can leave one cell's modulus a fifth too high. The moduli are Voigt's averages, an upper bound. Neighbours are counted within 1.32 times the cation's usual distance to its three nearest anions, and their means are over the cations. The mean bond length averages each kind of bond's median. The formation energy is from the elements' crystals and molecules, whose runs had their own cutoff and k-meshes, with no correction. The electrons' responses are plain r²SCAN's. The spectrum is of independent electrons on a finer mesh, with the empty bands raised by HSE06's shift. Tauc's line is fitted where α is 30,000 to 200,000 per cm, and no gap is given where it ends well below the cells' lowest transitions. The index is at 633 nm, from ε∞ in a finite field, with that spectrum's dispersion.", "check_against_measurements": {"summary": "Against measurements on dense films and bulk glasses of oxides and oxynitrides, this method's mean error, and its root-mean-square error in a change, were: density 1% low and 5% (45 cases); Young's modulus 18% low and 21% (29 cases); index 1% high and 3% (34 cases); dielectric constant κ 3% low and 37% (76 cases); Tauc gap 13% low and 23% (31 cases, and 1 with no value). Over amorphous materials of all sorts, they were 1% high and 2% for 50 bond lengths, and 1% high and 13% for 53 coordination numbers. No formation energy or thermal conductivity was compared.", "properties": {"density": {"bar": "met", "least_change_taken_as_resolved": "12%"}, "Young's modulus": {"bar": "missed, with an error in a change of 21% (23% among films), against a bar of 11% and 64% for predicting no change", "least_change_taken_as_resolved": "26%"}, "refractive index": {"bar": "missed, with an error in a change of 4.1% among films, against a bar of 3.5% and 19% for predicting no change", "least_change_taken_as_resolved": "7%"}, "dielectric constant κ": {"bar": "missed, with an error in a change of 37% (45% among films), against a bar of 15% and 90% for predicting no change", "least_change_taken_as_resolved": "57%"}, "Tauc gap": {"bar": "missed, with an error in a change of 23%, against a bar of 9% and 39% for predicting no change", "least_change_taken_as_resolved": "26%"}, "mean bond length": {"bar": "missed, with an error in a change of 2.7% among films, against a bar of 2% and 22% for predicting no change", "least_change_taken_as_resolved": "4%"}, "mean coordination number": {"bar": "missed, with an error in a change of 13% (15% among films), against a bar of 10% and 69% for predicting no change", "least_change_taken_as_resolved": "17%"}}}, "known_limit": "In the comparison with measurements, five of nine films with much La or Zr had a calculated κ of 1.6 to 1.8 times the measured one, though two of LaLuO₃ had a third too little. So a rise in κ that comes from adding either may not be real.", "atoms_in_the_cell": {"Hf": 15, "O": 66, "Zr": 18}, "density_g_per_cm3": 7.133, "youngs_modulus_gpa": 147.601, "mean_coordination": 6.333, "mean_bond_length_angstrom": 2.116, "formation_energy_ev_per_atom": -3.664, "static_dielectric_constant": 18.973, "refractive_index": 2.13, "tauc_gap_ev": 5.15, "bulk_modulus_gpa": 140.052, "shear_modulus_gpa": 55.726, "electronic_dielectric_constant": 4.39, "hse06_gap_between_levels_at_gamma_ev": 4.771, "failures": [], "structure_from_the_learned_potential": {"cubic_cell_side_angstrom": 10.783, "positions_angstrom": {"Hf": [[1.576, 9.851, 6.937], [0.784, 3.497, 1.944], [3.194, 5.727, 1.532], [5.864, 5.681, 5.995], [7.562, 8.471, 6.14], [6.054, 1.044, 2.179], [4.186, 0.319, 5.385], [2.307, 5.194, 5.174], [6.263, 8.72, 3.292], [1.477, 2.065, 4.973], [4.588, 3.397, 3.822], [4.844, 5.143, 9.12], [6.146, 2.219, 8.353], [3.74, 8.949, 1.133], [6.516, 10.432, 10.16]], "O": [[4.982, 10.039, 2.513], [1.22, 5.634, 1.933], [0.868, 6.057, 9.743], [9.677, 4.3, 2.345], [0.175, 0.059, 8.026], [2.04, 8.928, 2.527], [7.288, 3.291, 9.754], [10.687, 2.222, 6.071], [4.471, 2.509, 2.05], [0.828, 9.752, 5.043], [4.815, 5.312, 0.407], [3.282, 3.203, 5.302], [9.947, 7.725, 10.268], [6.067, 9.812, 5.145], [3.653, 5.16, 3.402], [5.081, 8.996, 10.411], [7.295, 6.627, 7.069], [7.71, 2.475, 6.889], [7.69, 0.72, 8.881], [7.522, 2.493, 2.11], [8.53, 5.718, 0.08], [7.931, 8.919, 9.877], [9.228, 8.16, 7.577], [4.591, 3.079, 9.478], [2.817, 0.829, 3.82], [2.564, 9.279, 8.771], [8.558, 2.257, 4.367], [5.497, 1.299, 6.55], [5.074, 0.357, 8.807], [1.1, 7.724, 7.277], [4.923, 7.431, 2.135], [9.392, 7.864, 5.012], [2.471, 0.871, 6.391], [9.131, 4.931, 5.334], [7.683, 10.75, 1.063], [2.883, 5.124, 8.716], [6.251, 4.275, 4.592], [5.546, 1.542, 4.133], [10.082, 10.433, 10.311], [1.931, 2.423, 9.394], [10.189, 2.812, 8.66], [10.692, 4.062, 0.042], [8.466, 10.386, 6.358], [0.303, 1.671, 3.237], [1.328, 3.839, 3.914], [7.614, 10.731, 3.49], [2.799, 7.361, 0.27], [10.324, 10.154, 2.35], [9.617, 1.937, 0.781], [5.77, 4.316, 7.522], [6.475, 6.402, 9.668], [3.654, 9.423, 6.365], [1.369, 1.707, 0.956], [7.122, 4.958, 2.056], [2.994, 0.004, 0.792], [5.442, 1.116, 0.313], [6.508, 7.291, 4.709], [7.466, 8.099, 1.808], [3.95, 5.988, 5.938], [9.564, 5.434, 8.008], [0.998, 6.698, 4.745], [6.55, 9.061, 7.768], [10.083, 7.609, 2.067], [0.954, 4.811, 6.746], [4.277, 7.162, 8.447], [2.626, 3.87, 0.92]], "Zr": [[9.417, 3.458, 6.836], [3.5, 2.102, 0.131], [0.174, 1.454, 9.948], [7.264, 0.948, 5.443], [10.337, 6.61, 6.405], [8.403, 3.621, 0.491], [10.496, 6.151, 0.657], [2.296, 7.245, 8.944], [0.26, 8.308, 3.756], [9.181, 9.074, 0.829], [8.2, 4.154, 3.691], [6.491, 6.436, 0.946], [9.095, 10.096, 8.38], [1.599, 0.135, 2.356], [1.033, 4.243, 8.879], [8.326, 6.852, 8.999], [9.121, 1.091, 2.612], [4.609, 9.21, 8.201]]}}, "structure_relaxed_by_dft": {"cubic_cell_side_angstrom": 10.776, "positions_angstrom": {"Hf": [[1.588, 9.843, 6.931], [0.787, 3.5, 1.954], [3.192, 5.728, 1.539], [5.877, 5.674, 5.983], [7.559, 8.473, 6.133], [6.049, 1.048, 2.17], [4.196, 0.31, 5.368], [2.31, 5.192, 5.188], [6.255, 8.71, 3.282], [1.476, 2.052, 4.979], [4.573, 3.383, 3.826], [4.837, 5.141, 9.109], [6.133, 2.213, 8.347], [3.735, 8.944, 1.143], [6.508, 10.422, 10.153]], "O": [[4.973, 10.042, 2.522], [1.218, 5.637, 1.941], [0.867, 6.045, 9.749], [9.675, 4.31, 2.338], [0.182, 0.049, 8.018], [2.051, 8.923, 2.527], [7.273, 3.291, 9.748], [10.673, 2.218, 6.068], [4.473, 2.511, 2.045], [0.843, 9.771, 5.027], [4.807, 5.314, 0.4], [3.274, 3.203, 5.315], [9.952, 7.724, 10.261], [6.058, 9.802, 5.145], [3.646, 5.143, 3.403], [5.08, 8.983, 10.413], [7.315, 6.622, 7.054], [7.697, 2.476, 6.884], [7.682, 0.719, 8.877], [7.514, 2.499, 2.118], [8.518, 5.714, 0.073], [7.933, 8.919, 9.867], [9.23, 8.159, 7.57], [4.586, 3.082, 9.465], [2.827, 0.844, 3.813], [2.554, 9.279, 8.769], [8.554, 2.254, 4.361], [5.494, 1.289, 6.546], [5.064, 0.353, 8.803], [1.108, 7.715, 7.262], [4.909, 7.429, 2.144], [9.389, 7.878, 5.007], [2.484, 0.861, 6.384], [9.115, 4.936, 5.331], [7.672, 10.745, 1.063], [2.874, 5.127, 8.702], [6.237, 4.274, 4.579], [5.55, 1.542, 4.133], [10.084, 10.424, 10.311], [1.925, 2.421, 9.386], [10.175, 2.809, 8.653], [10.685, 4.044, 0.046], [8.456, 10.38, 6.356], [0.305, 1.666, 3.243], [1.346, 3.83, 3.914], [7.603, 10.706, 3.484], [2.788, 7.363, 0.277], [10.323, 10.143, 2.355], [9.606, 1.93, 0.794], [5.773, 4.319, 7.511], [6.469, 6.392, 9.645], [3.653, 9.409, 6.36], [1.37, 1.713, 0.962], [7.119, 4.958, 2.051], [3.0, 0.006, 0.794], [5.445, 1.129, 0.3], [6.502, 7.286, 4.708], [7.453, 8.096, 1.793], [3.959, 5.985, 5.934], [9.566, 5.427, 8.003], [1.003, 6.692, 4.741], [6.549, 9.043, 7.774], [10.073, 7.606, 2.069], [0.945, 4.795, 6.733], [4.271, 7.156, 8.449], [2.619, 3.876, 0.919]], "Zr": [[9.409, 3.459, 6.838], [3.501, 2.106, 0.13], [0.167, 1.46, 9.953], [7.26, 0.952, 5.44], [10.329, 6.606, 6.391], [8.395, 3.619, 0.491], [10.486, 6.145, 0.661], [2.286, 7.244, 8.95], [0.266, 8.304, 3.749], [9.178, 9.07, 0.832], [8.188, 4.155, 3.684], [6.486, 6.431, 0.927], [9.096, 10.089, 8.375], [1.6, 0.142, 2.357], [1.033, 4.242, 8.878], [8.323, 6.845, 8.979], [9.114, 1.081, 2.621], [4.599, 9.198, 8.2]]}}, "run_times": ["melt and quench on the learned potential PET-MAD-S 1.6 (with VASP's single points, to correct its pressure), 4 runs (99 atoms): 7,047 to 10,570 s each on 4 vCPUs (AMD EPYC).", "r²SCAN+rVV10 relaxation in VASP, 6 runs (99 to 102 atoms): 249 to 1,304 s each on 16 vCPUs (AMD EPYC, Intel Xeon).", "r²SCAN response to a field in VASP, 4 runs (99 to 102 atoms): 1,124 to 2,703 s each on 16 vCPUs (AMD EPYC, Intel Xeon).", "r²SCAN+rVV10 force constants in VASP, 4 runs (99 to 102 atoms): 477 to 981 s each on 16 vCPUs (AMD EPYC, Intel Xeon).", "r²SCAN+rVV10 elastic constants in VASP, 5 runs (99 to 102 atoms): 745 to 1,423 s each on 16 vCPUs (AMD EPYC, Intel Xeon).", "HSE06 levels in VASP, 4 runs (99 to 102 atoms): 217 to 410 s each on 16 vCPUs (AMD EPYC).", "r²SCAN optical spectrum in VASP, 4 runs (99 to 102 atoms): 616 to 945 s each on 16 vCPUs (AMD EPYC).", "melt and quench on the learned potential PET-MAD-S 1.6, 2 runs (102 atoms): 5,128 to 8,525 s each on 4 vCPUs (AMD EPYC, Intel Xeon).", "r²SCAN+rVV10 elastic constants in VASP, with no result: 856 s on 16 vCPUs (AMD EPYC)."]}